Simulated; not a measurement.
{"film": "Rh", "face": "Rh(100)", "precursor": "Rh(acac)(CO)2", "co_reactants": ["B2H6"], "abbreviations": {"Hacac": "acetylacetone (enol), C5H8O2", "acac": "acetylacetonate, C5H7O2"}, "about": "A calculated cycle of thermal atomic layer deposition (ALD), in growth on one face of the film itself, so it says nothing of nucleation on another material. Its values are calculated, and use a measurement only where they say so. The precursor and the process may never have been tried, and volatility wasn't calculated. * marks an adsorbed species, (g) a gas and (s) a solid. Formulas show which atoms are joined, and no multiple bonds.", "caveat": "In rev-vdW-DF2's tests of this slab with Cl, CO and an adatom, a finer k-mesh than the energies' moved an energy of adsorption by up to 0.01 eV (0.6%), a wider cell (where the site was the same) by 0.007 eV (0.4%), and more held layers by 0.02 eV (1.1%), where the percentages are of those energies' mean size.", "series": ["Thermal ALD on Rh(100) with B2H6, in which the metal's precursor changes", "Thermal ALD on Rh(100) from Rh(acac)(CO)2, in which the co-reactant changes", "Thermal ALD from Rh(acac)(CO)2 and B2H6, in which the film or its face changes"], "conditions": "Rh(acac)(CO)2 at 10 Pa for 2 s, then B2H6 at 100 Pa for 10 s, each followed by 5 s in vacuum. Single BH3 units are in equilibrium with larger molecules, which are taken to land as such units with no barrier.", "method": {"slab": "The slab was cut from the crystal at rev-vdW-DF2's lattice (a = 3.811 Å), and is 7.6 Å thick, with its lowest 60% of atoms held. In rev-vdW-DF2 its surface energy is 14% above that of the lowest face that was tried, (111).", "dft": "Plane-wave PAW DFT in our DFT code. Each adsorbed fragment and each step was calculated alone on a slab about 11 to 14 Å wide. Learned potentials proposed poses and paths, and rev-vdW-DF2 gave the structures and the adsorbates' harmonic vibrations. r²SCAN+rVV10, optB88-vdW and RPBE are single points on those. optB88-vdW is close kin to rev-vdW-DF2, so their agreement shows little. RPBE has no dispersion, and can leave a molecule unbound on those structures, which acts as a false barrier to its landing, so its kinetics means little for bulky precursors.", "network": "The steps were listed by rule: the loss of each ligand, the scissions of small fragments, chosen transfers of H and of ligands, and the ways to volatile products. A step outside that list may be faster. A metal complex or silane that any of our cycles doses is taken only in the pose in which it lands, even where a step makes it on the face. Some have a form that is lower by 0.2 to about 2 eV, so such a step can be far too slow. A larger ligand breaks down only by the one or two routes that a rough search with the learned potential PET-MAD found easiest, and takes H in one order. That choice matters: for one Ru precursor, adding other cycles' carbon fragments cut the growth 7 to 600 times, and the precursor's own deposition thousands of times.", "rates": "Harmonic transition-state theory, on the adsorbates' own modes less a saddle's lowest, with those under 50 cm⁻¹ raised to that, and ideal gases with their full entropy. There's no tunnelling, and equivalent paths count once. Diffusion and a molecule's landing in its adsorbed state are assumed to have no barrier. An atom joins or leaves a solid, with no barrier, as a bare adatom. On a flat face a lone one usually lies well above the solid, so the last ligand may leave more easily at a real step or island. A metal atom can also do so with one of the face's O, as at a kink, and in a further run with one halogen. Either can give etching, which may or may not be real. Where DFT's layers of a compound film's own elements, or of Al or Zn, gather into islands, atoms also pass straight between those and the solids, which can speed etching as well as growth, though a step's values are a lone adatom's. Other atoms first have to leave theirs.", "simulation": "Our own mean-field rate equations, with 15 sites a nm² and nothing fitted to measurements, ran from the clean face for up to 100 cycles. Residues can go on building up for thousands, so even a growth that isn't marked as still changing may later fall, or stop. By-products never return, one with a metal, Si or B but no C or H leaves no faster than its vapour pressure in that functional allows (where it isn't also a reactant, and the calculated solids and 100 Pa of O2 can make it up; RPBE's is often many powers of ten above the others', and can give false etching), and the face keeps its structure. In a cycle, residues stay on top and block the face, and a solid that their chemical potentials favour is only noted. The precursor was also run by itself, on the steps that all its cycles on this face share, and once more with its metal's carbides, nitrides, oxides and phosphides free to grow and one atomic layer of the film within reach. Any carbon of its own can also become graphite, with no barrier, in a third such run, and in no other. In those three its own O, and its N except on a nitride, are crowded as its other fragments are. No other solid has a surface of its own, so the model can miss the growth of an oxide that ends a real window. The cycles ended sooner only where they repeated exactly, or were very slow to integrate. Any others are marked as still changing if their deposit varied by over 5% plus 0.005 atoms a nm² in the last 30, unless they swing. A swing's mean can depend on the time steps. Si or B that nothing takes up stays adsorbed, so its dose limits itself by assumption. Bare foreign adatoms that are under 1e-20 a site name no solid, unless the face also holds islands of them, or bare carbon chains.", "crowding": "A fragment's binding weakens as in DFT's layers of it, or of one with the same two or more atoms other than H, and steeply beyond the densest, which a small cell can make too sharp for a large ligand. Any other, and NH3, is raised by the layer's spreading pressure times its van der Waals footprint, and if it's volatile by at most its binding. Any attraction in DFT's layers is left out, unless single atoms gather into islands. A gas with a calculated vapour pressure counts as volatile above 1e-4 Pa, a sharp switch that can itself start or stop the growth. Only this cycle's own layers lend their curves, so another cycle on this face may crowd the same fragment differently. A molecule that may lie on top of the layer takes almost no room, so one that evaporates slowly can pile up past a layer. A metal complex's saddle is raised as its reactants are, and any other by the mean of its two sides. There are no hydrogen bonds between unlike species, so NH3 and H2O are hindered too much. In 5678 of our rev-vdW-DF2 calculations of a fragment or a saddle in a layer of another, made after this rule was chosen, the mean rise was 0.52 eV, and 0.80 eV by this rule, whose mean error was 0.50 eV (77% of the rises' mean size). 40% of those layers were of O, CO, Cl or F, and 75% on pure metals. A full layer can jam, since a step's products need their whole size in it, which can give a false lack of growth. Growth can be very sensitive to those sizes: making one residue 7% smaller cut one cycle's a hundredfold, and giving fragments that differ only in H their own sizes, in place of one, moved some onsets by over 200 K, in several functionals alike. The model also assumes that H crowds only H, that bare metal atoms crowd only each other, that a co-reactant's own O, N, halogen, Si, B, Al or Zn species crowd only each other (but for O beside a halide or oxide precursor), and that all the rest crowd each other. In DFT's layers those groups do crowd each other. The assumption stands in for a real layer's defects and for reactions on top of it, so the groups' amounts can add up to more than a real face holds. One further run has a single group. Where a layer was calculated in two cells, and its lone fragment binds more strongly in the wider one than in the narrower, that gain is left out, as is any smaller repulsion. B with one or two H or halogens and no layer of its own is assumed to be crowded as B is, since by its footprint a full layer of B could never leave."}, "checks_against_measurements": ["This model missed our pass mark against published processes (70% of each outcome right, and temperatures within 50 K, better than guessing their median and 75% in order). So did an earlier version, whose cases guided its changes. It ran at its own doses, on flat faces, and is fitted to no case, but wasn't built blind to any. Growth counted, self-limited or not, at any temperature that the paper tried, unless one foreign solid stayed favoured. The figures are rev-vdW-DF2's. Its new cases are too few for a pass. Of 6 processes that grew the metal, it grew it in 3, but all of those are just old cases with one more dose. In 6 that grew an oxide or a nitride, it grew no metal, but nothing else either. For 7 precursors, its temperatures of decomposition were a mean 219 K from the published ones (42% of the absolute temperature; +162 K with its sign), or 120 K (23%; +40 K) if their carbon can become graphite, against 85 K for guessing their median. Many of the published ones are only upper bounds, and one is disputed. On the old cases, which are no test of the changes, it grew the metal in 19 of the 24 that did (RPBE in 4, and rev-vdW-DF2 in 2 if every adsorbate crowds every other), and wrongly in 3 of the 11 that didn't. It was off by 78 K (16%; +58 K) in 18 lowest reported temperatures of growth, against 47 K for guessing, and by 267 K (50%; +255 K) in 8 of decomposition, or 126 K (24%; +37 K) with graphite, against 86 K. Temperatures outside 50 to 650 °C count as those ends, and without graphite 9 of the 15 precursors didn't decompose below 650 °C. Most of the processes that grew the metal burn the ligands of Ru, Rh or Ir, and none confirms the model's growth from a chloride, or of a silicide or an aluminide.", "The model also missed our pass mark on published processes for Co, Cu, Ni, Pt, W and four nitrides, with no silicide or aluminide among them. They were listed beforehand, but the model was then changed after runs on closely related cycles, and a few weren't calculated. In rev-vdW-DF2 it grew the metal in 13 of 15 that did (7 if every adsorbate crowds every other, and 4 in RPBE), though two of those were only a Cu precursor's own decomposition. The count stayed at 13 until more of nitrogen's steps were added, which made it 14, but that came after these results had been seen, so the gain is no test. It grew the metal in just 2 of 12 more that had been set aside as poorer tests. It grew a conducting nitride in 2 of 10 that did, and only from 450 °C. Of 28 that gave an oxide, another nitride or nothing, it wrongly grew the conductor in 11 (4 with that crowding), and nothing in 14. With O₂ or O₃ as the only co-reactant, all 12 processes of Co, Cu, Ni and W really gave oxides, but it gave the metal in 7. It was off by a mean 122 K (23% of the absolute temperature; +89 K with its sign) in 11 lowest reported temperatures of growth, most of all on the nitrides, against 79 K for guessing their median. In 11 temperatures of decomposition, many only bounds and none on Cu or Ni, it was off by 264 K (51%; +264 K), or 135 K (26%; +84 K) with graphite, against 66 K. Those figures count as 650 °C the 2 that didn't grow below that, and the 7 that didn't decompose (1 with graphite).", "Against the tabulated enthalpies of 26 whole reactions of 12 precursors (halides, carbonyls and RuO₄), for each molecule of precursor, the mean absolute error was 1.57 eV (47% of the mean size) in rev-vdW-DF2, 1.59 (47%) in r²SCAN+rVV10, 1.94 (57%) in optB88-vdW and 1.76 (52%) in RPBE. Every one was too far uphill in every method, so the methods' spread doesn't show this error. VASP repeated three of them in all but RPBE, and was a further 0.05 to 0.36 eV uphill (2% to 13% of the error). In rev-vdW-DF2, 93 differences between them of over 0.3 eV (5.1 on average) were 15% off, and 95% had the right sign. So rev-vdW-DF2 missed our pass mark (0.5 eV and 15%). For 3 that burn two precursors' ligands, the mean absolute error was 5.53 eV (8.9% of the mean size) in rev-vdW-DF2, 4.46 (7.1%) in r²SCAN+rVV10, 5.67 (9.1%) in optB88-vdW and 4.88 (7.8%) in RPBE. So rev-vdW-DF2 missed our pass mark (the same).", "Against 15 barriers of small molecules on Ru, Rh, Ir and NiAl, derived from measurements (three are those of functionals that match molecular beams, one of them RPBE), the mean absolute error was 0.41 eV (46% of the mean size) in rev-vdW-DF2, 0.50 (55%) in r²SCAN+rVV10, 0.35 (39%) in optB88-vdW and 0.16 (18%) in RPBE. On average rev-vdW-DF2 put the 7 from the gas 0.56 eV (77%) too low, the 5 splittings on the surface 0.29 eV (31%) too low and the 3 recombinations 0.28 eV (22%) too high. In rev-vdW-DF2, 29 differences between them of over 0.2 eV (0.87 on average) were 58% off, and 86% had the right sign. So rev-vdW-DF2 missed our pass mark (0.2 eV and 25%, with differences under 50% off and 85% right in sign). RPBE met it. Trends between faces are barely tested. No measured case had a halogen, a precursor or a large ligand, or was on Mo or a silicide.", "Against 9 binding energies of H, O and small molecules on Ru, Rh and Ir, derived from measurements, the mean absolute error was 0.33 eV (29% of the mean size) in rev-vdW-DF2, 0.49 (43%) in r²SCAN+rVV10, 0.33 (29%) in optB88-vdW and 0.29 (25%) in RPBE. In rev-vdW-DF2, all of them were too strong. RPBE's error is mostly that of NH₃ and two alkanes, which it binds too weakly or not at all. In rev-vdW-DF2, 7 differences between them of over 0.2 eV (0.61 on average) were 25% off, and 100% had the right sign. So rev-vdW-DF2 missed our pass mark (0.2 eV and 25%, with differences under 50% off and 85% right in sign). Trends between faces are barely tested. No measured case had a halogen, a precursor or a large ligand, or was on Mo or a compound."], "this_network": {"fragments": 60, "steps": {"with a saddle": 86, "with no saddle on their lowest proposed path": 1}, "layers": 13}, "how_steps_are_given": "Each functional's list is the reaction energy and the barrier (electronic, in eV), and log10 of the rate constant per second at 200, 300 and 400 °C. All are for the bare face, and count from reactants that lie apart, so crowding changes them. A rate is the constant times each reactant's coverage, and a landing's is for one site at its dose's pressure. The bonds and the prefactor are rev-vdW-DF2's, and the prefactor goes with the electronic barrier at 300 °C. The lists of fastest steps rank only scissions, chosen transfers and desorption, and not additions or most other reverse steps, which may be faster.", "cycle": {"simulation": "rev-vdW-DF2's at 400 °C", "outcome": "no growth of Rh, with solid B favoured", "route": "A closed route for one unit of film, which doesn't run at any useful rate. It's pieced together from the commonest steps in any of that simulation's cycles, with a preference for taking up a co-reactant and for ordinary by-products.", "net": {"reaction": "Rh(acac)(CO)2(g) + 1/2 BH3(g) → Rh(s) + 1/2 BH2OC(CH3)(CHC(CH3)(O))(g) + 2 CHCOH(g) + 1/2 CO2(g)", "electronic energy, and free energy at 200, 300 and 400 °C with each gas at 1 bar, in eV": {"rev-vdW-DF2": [4.04, 2.77, 2.53, 2.29], "r²SCAN+rVV10": [4.29, 3.03, 2.79, 2.54], "optB88-vdW": [4.19, 2.92, 2.68, 2.44], "RPBE": [4.21, 2.95, 2.7, 2.46]}, "agreement": "The functionals agree on the sign at 300 °C, where they differ by up to 0.26 eV, or 10% of its mean size.", "by_other_methods": {"about": "Enthalpy at 298 K, partly from measurement. The gases and the solid's free atoms are in each method, in Gaussians, with rev-vdW-DF2's vibrations. The atoms condense by their elements' measured enthalpies of sublimation (CRC Handbook, 2000), and a compound forms from its elements in rev-vdW-DF2. It has no spin–orbit coupling, whose lowering of a heavy atom would put deposition further downhill. No rate or simulation uses it. Against the tabulated enthalpies of 12 reductions of gaseous halides and oxides by H₂, the mean absolute error was 0.46 eV (20% of the mean size) in ωB97M-V, 0.55 (23%) in ωB97M(2) and 0.35 (15%) in CCSD(T). So ωB97M-V missed our pass mark (0.5 eV and 15%). On the 26 reactions by which the slabs' methods were checked, the mean absolute error was 0.72 eV (21% of the mean size) in ωB97M-V, 0.85 (25%) in ωB97M(2) and 0.32 (9.4%) in CCSD(T). On the 3 that burn ligands, the mean absolute error was 1.68 eV (2.7% of the mean size) in ωB97M-V, 1.68 (2.7%) in ωB97M(2) and 0.32 (2.1%) in CCSD(T) (on the 1 that gave a value). No scored case had Rh or Ir.", "enthalpy_at_25_°C_eV": {"CCSD(T)": 3.81, "ωB97M-V": 3.34, "ωB97M(2)": 4.01}}}, "doses": [{"dose": "Rh(acac)(CO)2", "sum": "Rh(acac)(CO)2(g) + 3/2 CHC* + 1/2 B* → Rh(s) + 1/2 BH2OC(CH3)(CHC(CH3)(O))(g) + 2 CHCOH(g) + 1/2 CO2(g) + 3 C*", "steps": [{"step": "Rh(acac)(CO)2(g) → Rh(acac)(CO)2*", "rev-vdW-DF2": [-4.09, 0.0, 3.7, 3.7, 3.6], "r²SCAN+rVV10": [-4.88, 0.0, 3.7, 3.7, 3.6], "optB88-vdW": [-4.0, 0.0, 3.7, 3.7, 3.6], "RPBE": [-1.32, 0.0, 3.7, 3.7, 3.6]}, {"step": "Rh(acac)(CO)2* → Rh(CH3C(O)CHC(CH2)O)(CO)2* + H*", "times": "1/2", "rev-vdW-DF2": [-0.14, 0.5, 9.2, 9.9, 10.5], "r²SCAN+rVV10": [-0.26, 0.51, 9.1, 9.9, 10.4], "optB88-vdW": [-0.08, 0.53, 8.9, 9.7, 10.3], "RPBE": [0.04, 0.44, 9.8, 10.5, 10.9], "bonds_at_the_saddle": "C–H 1.44 Å", "log10_prefactor": 14.3}, {"step": "Rh(CH3C(O)CHC(CH2)O)(CO)2* → Rh(CO)2* + CH3C(O)CHC(CH2)O*", "times": "1/2", "rev-vdW-DF2": [-0.14, 0.44, 8.7, 9.5, 10.0], "r²SCAN+rVV10": [-0.13, 0.46, 8.5, 9.3, 9.9], "optB88-vdW": [-0.14, 0.41, 8.9, 9.7, 10.2], "RPBE": [-0.19, 0.38, 9.3, 10.0, 10.5], "bonds_at_the_saddle": "Rh–O 2.69 Å", "log10_prefactor": 13.3}, {"step": "Rh(acac)(CO)2* → Rh(acac)(CO)* + CO*", "times": "1/2", "rev-vdW-DF2": [-0.08, 0.23, 10.5, 10.9, 11.2], "r²SCAN+rVV10": [-0.06, 0.2, 10.8, 11.1, 11.4], "optB88-vdW": [-0.08, 0.22, 10.6, 11.0, 11.3], "RPBE": [-0.21, 0.2, 10.8, 11.2, 11.4], "bonds_at_the_saddle": "Rh–C 2.75 Å", "log10_prefactor": 12.9}, {"step": "Rh(acac)(CO)* → Rh(CO)* + acac*", "times": "1/2", "rev-vdW-DF2": [0.37, 0.82, 4.2, 5.7, 6.7], "r²SCAN+rVV10": [0.38, 0.75, 4.8, 6.2, 7.2], "optB88-vdW": [0.4, 0.84, 3.9, 5.5, 6.6], "RPBE": [0.32, 0.91, 3.2, 4.8, 6.0], "bonds_at_the_saddle": "Rh–O 3.12 Å", "log10_prefactor": 12.8}, {"step": "CH3C(O)CHC(CH2)O* → CH2C(O)CHC(CH2)O* + H*", "times": "1/2", "rev-vdW-DF2": [-0.44, 0.26, 11.3, 11.6, 11.8], "r²SCAN+rVV10": [-0.57, 0.2, 12.0, 12.2, 12.3], "optB88-vdW": [-0.39, 0.34, 10.5, 10.9, 11.2], "RPBE": [-0.29, 0.38, 10.1, 10.6, 10.9], "bonds_at_the_saddle": "C–H 1.41 Å", "log10_prefactor": 13.9}, {"step": "CH2C(O)CHC(CH2)O* → CH2C(O)CHC(CH)O* + H*", "times": "1/2", "rev-vdW-DF2": [0.24, 0.77, 6.3, 7.6, 8.4], "r²SCAN+rVV10": [0.24, 0.81, 6.0, 7.2, 8.1], "optB88-vdW": [0.32, 0.86, 5.4, 6.8, 7.8], "RPBE": [0.25, 0.78, 6.3, 7.5, 8.4], "bonds_at_the_saddle": "C–H 1.61 Å", "log10_prefactor": 14.3}, {"step": "CH2C(O)CHC(CH)O* → CH2C(O)CHC(C)O* + H*", "times": "1/2", "rev-vdW-DF2": [-0.04, 0.64, 8.2, 9.2, 9.9], "r²SCAN+rVV10": [-0.04, 0.69, 7.6, 8.7, 9.5], "optB88-vdW": [0.03, 0.71, 7.4, 8.6, 9.4], "RPBE": [-0.2, 0.48, 9.8, 10.6, 11.1], "bonds_at_the_saddle": "C–H 1.42 Å", "log10_prefactor": 14.8}, {"step": "CH2C(O)CHC(C)O* → CH2C(O)CHCO* + C*", "times": "1/2", "rev-vdW-DF2": [-1.03, 0.89, 4.2, 5.8, 6.9], "r²SCAN+rVV10": [-1.3, 0.89, 4.2, 5.8, 6.9], "optB88-vdW": [-0.93, 0.95, 3.6, 5.3, 6.5], "RPBE": [-0.67, 1.0, 3.0, 4.8, 6.1], "bonds_at_the_saddle": "C–C 1.82 Å", "log10_prefactor": 13.6}, {"step": "CH2C(O)CHCO* → CHC(O)CHCO* + H*", "times": "1/2", "rev-vdW-DF2": [0.38, 0.96, 4.5, 6.1, 7.2], "r²SCAN+rVV10": [0.39, 1.02, 3.9, 5.6, 6.7], "optB88-vdW": [0.45, 1.05, 3.6, 5.3, 6.5], "RPBE": [0.35, 0.94, 4.8, 6.3, 7.3], "bonds_at_the_saddle": "C–H 1.59 Å", "log10_prefactor": 14.5}, {"step": "CHC(O)CHCO* → CC(O)CHCO* + H*", "times": "1/2", "rev-vdW-DF2": [0.04, 0.68, 7.7, 8.8, 9.6], "r²SCAN+rVV10": [0.02, 0.72, 7.3, 8.5, 9.3], "optB88-vdW": [0.1, 0.74, 7.0, 8.3, 9.1], "RPBE": [-0.12, 0.53, 9.3, 10.1, 10.7], "bonds_at_the_saddle": "C–H 1.46 Å", "log10_prefactor": 14.8}, {"step": "CC(O)CHCO* → OCCHCO* + C*", "times": "1/2", "rev-vdW-DF2": [-0.56, 0.8, 5.5, 7.0, 8.0], "r²SCAN+rVV10": [-0.67, 0.82, 5.3, 6.8, 7.9], "optB88-vdW": [-0.52, 0.84, 5.2, 6.7, 7.8], "RPBE": [-0.46, 0.9, 4.5, 6.1, 7.3], "bonds_at_the_saddle": "C–C 2.14 Å", "log10_prefactor": 14.0}, {"step": "Rh(CO)2* → Rh(CO)* + CO*", "times": "1/2", "rev-vdW-DF2": [0.14, 0.18, 10.3, 10.6, 10.8], "r²SCAN+rVV10": [0.11, 0.11, 11.1, 11.3, 11.4], "optB88-vdW": [0.18, 0.22, 9.9, 10.2, 10.5], "RPBE": [0.23, 0.35, 8.6, 9.2, 9.6], "bonds_at_the_saddle": "Rh–O 3.03 Å", "log10_prefactor": 12.2}, {"step": "OCCHCO* → CHCO* + CO*", "times": "1/2", "rev-vdW-DF2": [-0.97, 0.23, 11.4, 11.8, 12.1], "r²SCAN+rVV10": [-0.96, 0.31, 10.6, 11.2, 11.5], "optB88-vdW": [-0.96, 0.26, 11.1, 11.6, 11.9], "RPBE": [-1.18, 0.07, 13.0, 13.1, 13.1], "bonds_at_the_saddle": "C–C 1.78 Å", "log10_prefactor": 13.9}, {"step": "Rh(CO)* → Rh* + CO*", "rev-vdW-DF2": [-0.11, 0.23, 10.5, 11.0, 11.3], "r²SCAN+rVV10": [-0.09, 0.24, 10.4, 10.9, 11.2], "optB88-vdW": [-0.16, 0.17, 11.1, 11.5, 11.7], "RPBE": [-0.18, 0.12, 11.7, 11.9, 12.1], "bonds_at_the_saddle": "Rh–C 2.56 Å", "log10_prefactor": 13.0}, {"step": "CHC* → C2* + H*", "times": "3/2", "rev-vdW-DF2": [0.84, 1.5, -1.5, 1.1, 2.9], "r²SCAN+rVV10": [0.73, 1.49, -1.4, 1.2, 3.0], "optB88-vdW": [0.82, 1.49, -1.4, 1.1, 3.0], "RPBE": [0.9, 1.55, -2.1, 0.6, 2.5], "bonds_at_the_saddle": "C–H 1.63 Å", "log10_prefactor": 14.3}, {"step": "C2* → 2 C*", "times": "3/2", "rev-vdW-DF2": [-1.88, 0.79, 4.3, 5.7, 6.7], "r²SCAN+rVV10": [-2.01, 0.79, 4.3, 5.7, 6.7], "optB88-vdW": [-1.68, 0.91, 3.0, 4.6, 5.8], "RPBE": [-1.75, 0.85, 3.7, 5.2, 6.3], "bonds_at_the_saddle": "C–C 1.80 Å", "log10_prefactor": 12.7}, {"step": "CO* → C* + O*", "times": "1/2", "rev-vdW-DF2": [0.24, 2.0, -8.6, -5.0, -2.5], "r²SCAN+rVV10": [0.05, 2.01, -8.7, -5.1, -2.5], "optB88-vdW": [0.37, 2.13, -10.0, -6.1, -3.4], "RPBE": [0.64, 2.31, -11.9, -7.7, -4.8], "bonds_at_the_saddle": "C–O 1.87 Å", "log10_prefactor": 12.6}, {"step": "CO* + O* → CO2*", "times": "1/2", "rev-vdW-DF2": [0.68, 0.94, 2.1, 3.9, 5.1], "r²SCAN+rVV10": [0.67, 1.07, 0.8, 2.8, 4.1], "optB88-vdW": [0.71, 0.95, 2.0, 3.8, 5.0], "RPBE": [0.76, 0.96, 2.0, 3.7, 5.0], "bonds_at_the_saddle": "O–C 1.75 Å", "log10_prefactor": 12.1}, {"step": "CO2* → CO2(g)", "times": "1/2", "rev-vdW-DF2": [0.43, 0.43, 11.8, 12.6, 13.1], "r²SCAN+rVV10": [0.75, 0.75, 8.4, 9.8, 10.7], "optB88-vdW": [0.4, 0.4, 12.2, 12.9, 13.1], "RPBE": [-0.47, 0.0, 13.0, 13.1, 13.1], "log10_prefactor": 16.4}, {"step": "B* + H* → BH*", "times": "1/2", "rev-vdW-DF2": [0.35, 0.35, 9.1, 9.8, 10.2], "r²SCAN+rVV10": [0.41, 0.41, 8.5, 9.3, 9.8], "optB88-vdW": [0.35, 0.36, 9.1, 9.7, 10.2], "RPBE": [0.32, 0.33, 9.4, 10.0, 10.4], "bonds_at_the_saddle": "B–H 1.41 Å", "log10_prefactor": 12.9}, {"step": "BH* + H* → BH2*", "times": "1/2", "rev-vdW-DF2": [0.21, 0.34, 9.5, 10.2, 10.7], "r²SCAN+rVV10": [0.21, 0.39, 9.1, 9.8, 10.3], "optB88-vdW": [0.26, 0.34, 9.5, 10.2, 10.7], "RPBE": [0.21, 0.32, 9.7, 10.4, 10.8], "bonds_at_the_saddle": "B–H 1.83 Å", "log10_prefactor": 13.2}, {"step": "acac* + BH2* → BH2OC(CH3)(CHC(CH3)(O))*", "times": "1/2", "note": "In DFT further bonds parted beyond its top.", "rev-vdW-DF2": [0.45, -1.8, 0.8, 2.5], "r²SCAN+rVV10": [0.66, 1.44, -3.8, -0.9, 1.1], "optB88-vdW": [0.23, 1.07, 0.1, 2.3, 3.8], "RPBE": [0.49, 1.26, -1.9, 0.6, 2.4], "bonds_at_the_saddle": "B–O 1.98 Å", "log10_prefactor": 11.7}, {"step": "BH2OC(CH3)(CHC(CH3)(O))* → BH2OC(CH3)(CHC(CH3)(O))(g)", "times": "1/2", "rev-vdW-DF2": [2.18, 2.18, -5.1, -1.0, 1.9], "r²SCAN+rVV10": [2.76, 2.76, -11.4, -6.1, -2.5], "optB88-vdW": [2.09, 2.09, -4.2, -0.2, 2.6], "RPBE": [0.15, 0.15, 13.0, 13.1, 13.1], "log10_prefactor": 18.2}, {"step": "C* + H* → CH*", "times": "3/2", "rev-vdW-DF2": [0.2, 0.85, 4.3, 5.8, 6.9], "r²SCAN+rVV10": [0.31, 0.92, 3.6, 5.2, 6.4], "optB88-vdW": [0.14, 0.87, 4.0, 5.6, 6.7], "RPBE": [0.11, 0.84, 4.4, 5.9, 7.0], "bonds_at_the_saddle": "C–H 1.39 Å", "log10_prefactor": 13.3}, {"step": "CO* + CH* → CHCO*", "times": "3/2", "rev-vdW-DF2": [1.21, 1.51, -3.5, -0.7, 1.3], "r²SCAN+rVV10": [1.34, 1.62, -4.6, -1.6, 0.5], "optB88-vdW": [1.17, 1.53, -3.7, -0.8, 1.2], "RPBE": [1.23, 1.53, -3.7, -0.9, 1.1], "bonds_at_the_saddle": "C–C 1.59 Å", "log10_prefactor": 12.6}, {"step": "CHCO* + H* → CHCOH*", "times": "2", "rev-vdW-DF2": [-0.13, 0.92, 3.2, 4.9, 6.0], "r²SCAN+rVV10": [-0.11, 1.02, 2.3, 4.1, 5.3], "optB88-vdW": [-0.12, 0.98, 2.7, 4.4, 5.6], "RPBE": [-0.12, 1.03, 2.1, 4.0, 5.3], "bonds_at_the_saddle": "O–H 1.41 Å", "log10_prefactor": 13.0}, {"step": "CHCOH* → CHCOH(g)", "times": "2", "rev-vdW-DF2": [4.0, 4.0, -23.8, -16.5, -11.4], "r²SCAN+rVV10": [4.36, 4.36, -27.6, -19.7, -14.1], "optB88-vdW": [3.88, 3.88, -22.5, -15.5, -10.5], "RPBE": [3.09, 3.09, -14.1, -8.5, -4.6], "log10_prefactor": 18.7}, {"step": "Rh* → Rh(s)", "reaction_energy_eV": {"rev-vdW-DF2": -0.83, "r²SCAN+rVV10": -0.84, "optB88-vdW": -0.76, "RPBE": -0.67}}]}, {"dose": "B2H6", "sum": "1/2 BH3(g) + 3 C* → 3/2 CHC* + 1/2 B*", "steps": [{"step": "BH3(g) → BH3*", "times": "1/2", "rev-vdW-DF2": [-2.87, 0.0, 0.8, 2.4, 3.6], "r²SCAN+rVV10": [-3.27, 0.0, 0.1, 1.9, 3.2], "optB88-vdW": [-2.55, 0.0, 1.4, 2.9, 4.0], "RPBE": [-2.22, 0.0, 1.3, 2.9, 4.0]}, {"step": "BH3* → BH2* + H*", "times": "1/2", "rev-vdW-DF2": [-0.45, 0.04, 13.0, 13.1, 13.1], "r²SCAN+rVV10": [-0.56, 0.01, 13.0, 13.1, 13.1], "optB88-vdW": [-0.4, 0.06, 13.0, 13.1, 13.1], "RPBE": [-0.39, 0.06, 13.0, 13.1, 13.1], "bonds_at_the_saddle": "B–H 1.75 Å", "log10_prefactor": 13.4}, {"step": "BH2* → BH* + H*", "times": "1/2", "rev-vdW-DF2": [-0.21, 0.13, 11.9, 12.2, 12.4], "r²SCAN+rVV10": [-0.21, 0.17, 11.4, 11.8, 12.1], "optB88-vdW": [-0.26, 0.09, 12.3, 12.6, 12.7], "RPBE": [-0.21, 0.11, 12.1, 12.4, 12.6], "bonds_at_the_saddle": "B–H 1.83 Å", "log10_prefactor": 13.3}, {"step": "BH* → B* + H*", "times": "1/2", "rev-vdW-DF2": [-0.35, 0.0, 12.7, 12.8, 12.8], "r²SCAN+rVV10": [-0.41, 0.0, 12.8, 12.8, 12.8], "optB88-vdW": [-0.35, 0.01, 12.7, 12.7, 12.7], "RPBE": [-0.32, 0.01, 12.7, 12.7, 12.7], "bonds_at_the_saddle": "B–H 1.41 Å", "log10_prefactor": 12.8}, {"step": "2 C* → C2*", "times": "3/2", "rev-vdW-DF2": [1.88, 2.67, -15.5, -10.6, -7.1], "r²SCAN+rVV10": [2.01, 2.8, -16.9, -11.7, -8.0], "optB88-vdW": [1.68, 2.59, -14.7, -9.9, -6.5], "RPBE": [1.75, 2.6, -14.7, -9.9, -6.5], "bonds_at_the_saddle": "C–C 1.80 Å", "log10_prefactor": 12.9}, {"step": "C2* + H* → CHC*", "times": "3/2", "rev-vdW-DF2": [-0.84, 0.66, 5.7, 6.9, 7.8], "r²SCAN+rVV10": [-0.73, 0.76, 4.6, 6.1, 7.1], "optB88-vdW": [-0.82, 0.67, 5.6, 6.8, 7.7], "RPBE": [-0.9, 0.65, 5.8, 7.0, 7.8], "bonds_at_the_saddle": "C–H 1.63 Å", "log10_prefactor": 12.7}]}]}, "competing_reactions": {"fastest_steps_of_each_reactant_and_ligand": {"Rh(acac)(CO)2*": [{"step": "Rh(acac)(CO)2* → Rh(acac)(CO)* + CO*", "values": "as above"}, {"step": "Rh(acac)(CO)2* → Rh(CH3C(O)CHC(CH2)O)(CO)2* + H*", "values": "as above"}, {"step": "Rh(acac)(CO)2* → Rh(CO)2* + acac*", "rev-vdW-DF2": [0.15, 1.06, 2.7, 4.7, 6.0], "r²SCAN+rVV10": [0.22, 1.09, 2.3, 4.4, 5.8], "optB88-vdW": [0.14, 0.96, 3.7, 5.5, 6.8], "RPBE": [-0.12, 0.77, 5.7, 7.2, 8.2], "bonds_at_the_saddle": "Rh–O 2.65 Å", "log10_prefactor": 14.0}, {"step": "Rh(acac)(CO)2* → Rh(acac)(CO)2(g)", "rev-vdW-DF2": [4.09, 4.09, -23.7, -16.1, -10.8], "r²SCAN+rVV10": [4.88, 4.88, -32.2, -23.1, -16.7], "optB88-vdW": [4.0, 4.0, -22.8, -15.3, -10.1], "RPBE": [1.32, 1.32, 5.7, 8.2, 9.9], "log10_prefactor": 19.8}], "BH3*": [{"step": "BH3* → BH2* + H*", "values": "as above"}, {"step": "BH3* → BH3(g)", "rev-vdW-DF2": [2.87, 2.87, -15.1, -9.7, -5.9], "r²SCAN+rVV10": [3.27, 3.27, -19.4, -13.2, -8.9], "optB88-vdW": [2.55, 2.55, -11.7, -6.9, -3.5], "RPBE": [2.22, 2.22, -8.2, -4.0, -1.0], "log10_prefactor": 15.5}], "acac*": [{"step": "acac* → CH3C(O)CHC(CH2)O* + H*", "rev-vdW-DF2": [-0.43, 0.29, 10.1, 10.4, 10.6], "r²SCAN+rVV10": [-0.61, 0.18, 11.2, 11.3, 11.4], "optB88-vdW": [-0.36, 0.39, 9.0, 9.5, 9.8], "RPBE": [-0.03, 0.65, 6.2, 7.2, 7.9], "bonds_at_the_saddle": "C–H 1.43 Å", "log10_prefactor": 12.9}], "CO*": [{"step": "CO* → CO(g)", "rev-vdW-DF2": [2.12, 2.12, -6.1, -2.3, 0.3], "r²SCAN+rVV10": [2.33, 2.33, -8.4, -4.2, -1.3], "optB88-vdW": [2.06, 2.06, -5.5, -1.8, 0.7], "RPBE": [1.66, 1.66, -1.3, 1.7, 3.7], "log10_prefactor": 16.3}, {"step": "CO* → C* + O*", "values": "as above"}]}, "the_precursor_alone": {"about": "One dose and purge of the precursor on the clean face at 400 °C, in rev-vdW-DF2's simulation.", "gases_given_off_less_taken_up_per_nm2": {"CO(g)": 16, "H2(g)": 14, "Rh(acac)(CO)2(g)": -3.9}, "left_on_each_nm2": {"C*": 12}, "one_of_its_routes": "Rh(acac)(CO)2(g) → Rh(s) + 4 CO(g) + 7/2 H2(g) + 3 C*", "steps": [{"step": "Rh(acac)(CO)2(g) → Rh(acac)(CO)2*", "values": "as above"}, {"step": "Rh(acac)(CO)2* → Rh(CH3C(O)CHC(CH2)O)(CO)2* + H*", "values": "as above"}, {"step": "Rh(CH3C(O)CHC(CH2)O)(CO)2* → Rh(CO)2* + CH3C(O)CHC(CH2)O*", "values": "as above"}, {"step": "CH3C(O)CHC(CH2)O* → CH2C(O)CHC(CH2)O* + H*", "values": "as above"}, {"step": "CH2C(O)CHC(CH2)O* → CH2C(O)CHC(CH)O* + H*", "values": "as above"}, {"step": "CH2C(O)CHC(CH)O* → CH2C(O)CHC(C)O* + H*", "values": "as above"}, {"step": "CH2C(O)CHC(C)O* → CH2C(O)CHCO* + C*", "values": "as above"}, {"step": "CH2C(O)CHCO* → CHC(O)CHCO* + H*", "values": "as above"}, {"step": "CHC(O)CHCO* → CC(O)CHCO* + H*", "values": "as above"}, {"step": "CC(O)CHCO* → OCCHCO* + C*", "values": "as above"}, {"step": "Rh(CO)2* → Rh(CO)* + CO*", "values": "as above"}, {"step": "OCCHCO* → CHCO* + CO*", "values": "as above"}, {"step": "CHCO* → CO* + CH*", "rev-vdW-DF2": [-1.21, 0.3, 10.0, 10.5, 10.9], "r²SCAN+rVV10": [-1.34, 0.27, 10.3, 10.7, 11.1], "optB88-vdW": [-1.17, 0.36, 9.4, 10.0, 10.4], "RPBE": [-1.23, 0.3, 10.0, 10.5, 10.8], "bonds_at_the_saddle": "C–C 1.59 Å", "log10_prefactor": 13.1}, {"step": "Rh(CO)* → Rh* + CO*", "values": "as above"}, {"step": "CO* → CO(g)", "times": "4", "values": "as above"}, {"step": "CH* → C* + H*", "rev-vdW-DF2": [-0.2, 0.64, 7.6, 8.6, 9.3], "r²SCAN+rVV10": [-0.31, 0.61, 8.0, 9.0, 9.6], "optB88-vdW": [-0.14, 0.74, 6.7, 7.8, 8.7], "RPBE": [-0.11, 0.73, 6.7, 7.9, 8.7], "bonds_at_the_saddle": "C–H 1.39 Å", "log10_prefactor": 14.3}, {"step": "2 H* → H2*, with no saddle by assumption", "times": "7/2", "note": "Many starts of H2* fell apart as they relaxed on the learned potential PET-MAD, so the simulation lets it split and rejoin with no saddle, beside any path that has one. DFT didn't test that.", "reaction_energy_eV": {"rev-vdW-DF2": 0.99, "r²SCAN+rVV10": 1.2, "optB88-vdW": 0.89, "RPBE": 0.8}}, {"step": "H2* → H2(g)", "times": "7/2", "rev-vdW-DF2": [0.05, 0.05, 11.3, 11.2, 11.2], "r²SCAN+rVV10": [0.08, 0.08, 11.0, 11.0, 11.0], "optB88-vdW": [0.07, 0.07, 11.1, 11.1, 11.1], "RPBE": [-0.05, 0.0, 12.4, 12.1, 11.9], "log10_prefactor": 11.7}, {"step": "Rh* → Rh(s)", "values": "as above"}]}, "by_thermodynamics": {"about": "Each reactant's most favourable overall reaction by itself or with the film, whatever its rate, among the calculated solids and this network's gases, by rev-vdW-DF2's free energy at 300 °C.", "Rh(acac)(CO)2": {"reaction": "Rh(acac)(CO)2(g) → Rh(s) + 13/4 C(s) + 2 CO2(g) + 7/4 CH4(g)", "electronic energy, and free energy at 200, 300 and 400 °C with each gas at 1 bar, in eV": {"rev-vdW-DF2": [-2.56, -4.16, -4.47, -4.76], "r²SCAN+rVV10": [-2.56, -4.16, -4.46, -4.75], "optB88-vdW": [-2.48, -4.07, -4.38, -4.67], "RPBE": [-2.2, -3.8, -4.1, -4.4]}, "agreement": "The functionals agree on the sign at 300 °C, where they differ by up to 0.37 eV, or 9% of its mean size."}, "B2H6": {"reaction": "14/3 Rh(s) + B2H6(g) → 2/3 Rh7B3(s) + 3 H2(g)", "electronic energy, and free energy at 200, 300 and 400 °C with each gas at 1 bar, in eV": {"rev-vdW-DF2": [-1.69, -3.19, -3.42, -3.66], "r²SCAN+rVV10": [-1.69, -3.18, -3.42, -3.66], "optB88-vdW": [-1.39, -2.88, -3.12, -3.36], "RPBE": [-1.43, -2.92, -3.15, -3.4]}, "agreement": "The functionals agree on the sign at 300 °C, where they differ by up to 0.30 eV, or 9% of its mean size."}}, "decomposition_in_the_gas": {"method": "Single points in Gaussian bases in our DFT code, on PBE0-D3(BJ) structures, for the single steps that a search with the learned potential OrbMol-v2 found likeliest. Saddles have transition-state theory's rates, and bonds that break without one a ceiling, from rejoining at every collision. The rates are for 10 Pa of the vapour in 100 Pa of N2, and are forward ones alone, so less is lost where the products rejoin. Surfaces, chains and routes of several steps aren't counted, and can be far faster. Against 5 measured rates of silanes' and aluminium alkyls' eliminations at high pressure, the rates were off by a mean factor of 18.1 in ωB97M-V, 19.8 in PBE0-D3(BJ) and 86.0 in r²SCAN-D4. As free-energy barriers, in ωB97M-V, 8 differences between them of over 0.2 eV (0.68 on average) were 29% off, and 100% had the right sign. So ωB97M-V missed our pass mark (tenfold, with differences under 50% off and 85% right in sign). No transition metal's rate was checked, nor the slowing at low pressure. These rates aren't in the simulation.", "Rh(acac)(CO)2": {"no_result": "It isn't given here."}, "B2H6": {"fastest_at_400_°C": "BH3 → BH + H2", "doubts": ["These are the rates of the route through single BH3 alone, and neither the vapour's rate nor a ceiling on it: at 300 °C it's mostly oligomers, which may decompose far faster by themselves.", "The splitting of B2H6 isn't counted as decomposition. In ωB97M-V, under 0.1% of the formula units in 10 Pa are single BH3 at 100 °C, and 12.3% at 400 °C. The total lacks their reactions with each other, and the oligomers' own channels."], "log10 of the calculated channels' forward rate per second at 200, 300 and 400 °C": {"ωB97M-V": [-31.9, -23.5, -17.6], "PBE0-D3(BJ)": [-34.6, -25.7, -19.4], "r²SCAN-D4": [-33.9, -25.1, -19.0], "ωB97M(2)": [-32.9, -24.3, -18.2], "CCSD(T)": [-30.6, -22.4, -16.6]}}}}, "simulated_growth": {"about": "Simulated every 25 °C. Growth is the metal's atoms a nm² in the last cycle, and counts from 0.15. It's unlimited, as in chemical vapour deposition, if it's over 30 or if a dose of the precursor by itself still deposits over a quarter as much after 200 to 1,900 s of it, on the shared steps, which lack any traps or routes that this cycle's add. That deposit may then still be changing, by tenfold or more. What one reactant deposits otherwise is named at about that share, and etching is a net loss of the metal. Such rates assume an endless supply of gas. Self-limited growth needn't be saturated, since the cycle may clear the residues that stop a reactant by itself. A window is where growth is self-limited, the metal's share of the deposit is within 9 at.% of the film's, the precursor doesn't go on depositing with its residues, and no foreign solid is named. One is named only if it's favoured at the end of every dose (in unlimited growth, of the precursor's), among the elements and the incomplete set of compounds, nearly all binary, that were calculated. The face also has to hold over one atom a nm² of each of its foreign elements, even if only in whole ligands, so a solid may be favoured within a window too. Of several, the one that gains most for each of its atoms is named, though another may be more stable. All four functionals put every checked deposition from a halide, a carbonyl or RuO4 too far uphill, by about half of its enthalpy's mean size, so a lack of growth, or etching, may be false even where they agree.", "doubt": "The precursor's carbon has no sink in the model's main runs, so any that stays shuts the face, and limits the growth by assumption. A lack of deposition by the precursor alone, or a window's upper end, is therefore no sign that it's stable. In the other limit, if its carbon can also become graphite with no barrier, which may be too easy, the precursor alone first goes on depositing at 125 °C in rev-vdW-DF2. Only bare C atoms and chains become graphite, so any other fragments can jam the face, and delay that by over 100 K. Near or below the simulated amounts of B* and C*, DFT's layers rebuild the face or react, so their saturation is unsure, and a real face may go on reacting.", "rev-vdW-DF2": {"outcomes": {"50 to 650 °C": "no growth of Rh, with solid B favoured"}, "°C": [100, 150, 200, 250, 300, 350, 400], "Rh in a cycle": [0, 0, 0, 0, 0, 0, 0], "Rh from the precursor alone, with no sink for its carbon": [0.0092, 0.02, 0, 0, 0, 0, 0], "Rh from the precursor alone, if its residues can form solids, and its carbon graphite, with no barrier": [0.0055, 1.6, 5.9, 91, 1600, 15000, 83000], "C left in broken ligands by its first dose": [10, 13, 11, 12, 12, 12, 12], "at_400_°C_where_the_cycles_give_no_growth": {"left_on_each_nm2": {"B*": 24, "C*": 12}, "most_limiting_step": "The face is still slowly filling with C, of which the doses remove less than they bring."}}, "r²SCAN+rVV10": {"outcomes": {"50 °C": "no growth of Rh, with solid RhB favoured", "75 to 650 °C": "no growth of Rh, with solid B favoured"}, "°C": [100, 150, 200, 250, 300, 350, 400], "Rh in a cycle": [0.0058, 0, 0, 0, 0, 0, 0], "Rh from the precursor alone, with no sink for its carbon": [0, 0, 0, 0, 0, 0, 0], "Rh from the precursor alone, if its residues can form solids, and its carbon graphite, with no barrier": [0, 0.013, 3.5, 12, 160, 1700, 15000], "C left in broken ligands by its first dose": [10, 11, 16, 11, 12, 12, 12], "at_400_°C_where_the_cycles_give_no_growth": {"left_on_each_nm2": {"B*": 24, "C*": 12}, "most_limiting_step": "The face is still slowly filling with C, of which the doses remove less than they bring."}}, "optB88-vdW": {"outcomes": {"50 to 75 °C": "no growth of Rh, with solid B favoured", "100 °C": "no growth of Rh, with solid B13C2 favoured", "125 to 650 °C": "no growth of Rh, with solid B favoured"}, "°C": [100, 150, 200, 250, 300, 350, 400], "Rh in a cycle": [0, 0, 0, 0, 0, 0, 0], "Rh from the precursor alone, with no sink for its carbon": [0.009, 0, 0, 0, 0, 0, 0], "Rh from the precursor alone, if its residues can form solids, and its carbon graphite, with no barrier": [0.0093, 0.096, 4.3, 40, 760, 10000, 82000], "C left in broken ligands by its first dose": [11, 16, 14, 12, 12, 12, 12], "at_400_°C_where_the_cycles_give_no_growth": {"left_on_each_nm2": {"B*": 24, "C*": 12}, "most_limiting_step": "The face is still slowly filling with C, of which the doses remove less than they bring."}}, "RPBE": {"outcomes": {"50 to 650 °C": "no growth of Rh, with solid B favoured"}, "°C": [100, 150, 200, 250, 300, 350, 400], "Rh in a cycle": [0, 0, 0, 0, 0, 0, 0], "Rh from the precursor alone, with no sink for its carbon": [0, 0, 0, 0, 0, 0, 0], "Rh from the precursor alone, if its residues can form solids, and its carbon graphite, with no barrier": [0.13, 1.7, 1.7, 2.6, 1.1, 0.52, 0.28], "C left in broken ligands by its first dose": [5.7, 4.3, 5.2, 5.8, 5.3, 4.8, 4.5], "at_400_°C_where_the_cycles_give_no_growth": {"left_on_each_nm2": {"B*": 23, "C*": 6.9}, "most_limiting_step": "The face is still slowly filling with C, of which the doses remove less than they bring."}}, "rev-vdW-DF2, if every adsorbate crowds every other": {"50 to 175 °C": "no growth of Rh, with solid C favoured", "200 to 525 °C": "no growth of Rh, with solid RhB favoured", "550 to 650 °C": "no growth of Rh, with solid B favoured"}}, "one_simulated_cycle": {"about": "Cycle 100 of rev-vdW-DF2's simulation at 400 °C, on each nm². Only the largest amounts are given.", "doses": [{"dose": "Rh(acac)(CO)2", "gases_given_off_less_taken_up": {}, "left_after_its_purge": {"B*": 24, "C*": 12}}, {"dose": "B2H6", "gases_given_off_less_taken_up": {}, "left_after_its_purge": {"B*": 24, "C*": 12}}]}, "simulated_window_up_to_400_°C": {"rev-vdW-DF2": "none", "r²SCAN+rVV10": "none", "optB88-vdW": "none", "RPBE": "none", "agreement": "No functional has one.", "rev-vdW-DF2, if every adsorbate crowds every other": "none"}}